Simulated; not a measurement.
{"formula": "ZrPtSn", "space_group": "P6_3mc", "property": "Mössbauer parameters", "of": {"nucleus": "119Sn"}, "method": {"name": "r²SCAN", "program": "dft", "known_error": "In our tests its isomer shifts missed 27 measured ones by 0.12 mm/s on average, and its splittings were typically a quarter off, and too large for tin(II)."}, "notes": ["The parameters are for atoms at rest. Velocities are for the γ ray of 23.87 keV. The splitting has the sign of eQVzz, for the excited level's tabulated quadrupole moment Q of −132 mb (Stone, IAEA, INDC(NDS)-0833, 2021).", "The isomer shift is against CaSnO₃ or SnO₂, from the density at the nucleus by a straight line that is fitted to the measured shifts of 27 sites. How well it ranks similar crystals hasn't been tested.", "Spin–orbit coupling is left out, which can move the gradients at and beside Pt and Sn. In our tests it moved some heavy elements' by next to nothing, and Bi's in Bi₂Se₃ by over half."], "values": {"sites": {"Sn": {"isomer_shift_mm_per_s": 1.45, "quadrupole_splitting_mm_per_s": -0.76, "Vzz_1e21_V_per_m2": 9.14, "asymmetry": 0, "Vzz_axis": "along c (towards a neighbouring Pt)"}}}, "structure": {"cell": {"a": 4.492, "c": 7.064}, "sites": [["Zr", "2a", 0, 0, 0], ["Pt", "2b", "1/3", "2/3", 0.1416], ["Sn", "2b", "1/3", "2/3", 0.756]], "relaxed_in": "r²SCAN", "starting_structure": "a calculated one from the Open Quantum Materials Database"}, "ground_state": {"method": "r²SCAN", "program": "dft", "energy_above_hull_meV_per_atom": 186, "magnetic_order": "none"}, "notes_on_the_results": {"notes": ["By Löwdin's projections, Sn's valence shell holds 1.36 s and 3.16 p electrons, of which the p orbital along the axis of Vzz holds 0.96 electrons, and the two across it 1.10 each on average. These counts move charge from anions to cations, so they compare only between sites with like neighbours, and to about 0.03 electron. In our tests an imbalance of under 0.2 electron followed the gradient poorly. In a few test crystals an s electron was worth about +3.6 mm/s of shift, and a p electron −0.4.", "The remaining notes are on the crystal's structure and ground state.", "The crystal lies 186 meV per atom above another structure of this formula, one from the Materials Project in space group F-43m."]}, "run_times": {"this_property": ["r²SCAN single point with electric field gradients, 2 runs (6 atoms): 37 s (1,764 k-points) and 74 s (3,888 k-points) on 4 vCPUs (Intel Xeon).", "r²SCAN single point (6 atoms, 847 k-points): 31 s on 4 vCPUs (Intel Xeon).", "Together these used 9.5 vCPU-minutes."]}}